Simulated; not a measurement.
{"formula": "C6H8Cl2N2O2Zn", "space_group": "Pc", "property": "electric field gradients and quadrupole couplings", "method": {"name": "r²SCAN+rVV10", "program": "dft", "known_error": "In our tests on 74 crystals, 83 quadrupole couplings of various elements lay typically 10% from the measured ones, and within 25% four times in five, though small ones can be far off."}, "notes": ["The gradients are for atoms at rest. Vzz is the tensor's principal value of largest size. A coupling is the size of eQVzz/h, for the isotope's tabulated quadrupole moment Q (Stone, IAEA, INDC(NDS)-0833, 2021). A site's number counts its element's sites in the structure's order.", "Our tests had no ²H, and no ¹⁴N in a molecule. Where water or a CH₃, NH₃ or NH₄ group turns, a measured coupling is an average, and can be far smaller.", "The remaining notes are on the crystal's structure and ground state.", "The gap in r²SCAN+rVV10 is typically 20 to 30% too narrow, by our tests."], "caution": "Some of these results are doubtful; see the notes after them.", "structure": {"cell": {"a": 4.815, "b": 10.34, "c": 9.874, "beta": 102.95}, "sites": [["N", "2a", 0, 0.2068, 0], ["N", "2a", 0.1924, 0.2624, 0.8311], ["H", "2a", 0.1302, 0.0075, 1.0164], ["H", "2a", 0.1844, 0.2917, 0.6216], ["H", "2a", 0.1778, 0.4347, 0.7218], ["H", "2a", 0.375, 0.0794, 0.7973], ["H", "2a", 0.4985, 0.3455, 0.7381], ["H", "2a", 0.7279, 0.3019, 0.1034], ["H", "2a", 0.7382, 0.1319, 0.1221], ["H", "2a", 0.9632, 0.4026, 0.925], ["Zn", "2a", 0.6305, 0.2623, 0.4254], ["C", "2a", 0.0408, 0.3053, 0.9188], ["C", "2a", 0.0863, 0.231, 0.255], ["C", "2a", 0.1339, 0.0986, 0.9641], ["C", "2a", 0.2541, 0.1336, 0.8575], ["C", "2a", 0.2682, 0.3386, 0.7208], ["C", "2a", 0.8682, 0.2177, 0.118], ["O", "2a", 0.3463, 0.2253, 0.2516], ["O", "2a", 0.9984, 0.2466, 0.3641], ["Cl", "2a", 0.5908, 0.4657, 0.4918], ["Cl", "2a", 0.6743, 0.1135, 0.591]], "relaxed_in": "r²SCAN+rVV10", "starting_structure": "a measured one from the Crystallography Open Database"}, "values": {"sites": {"N1": {"Vzz_1e21_V_per_m2": -4.67, "asymmetry": 0.09, "isotope": "14N", "quadrupole_coupling_size_MHz": 2.31, "highest_NQR_line_MHz": 1.78}, "N2": {"Vzz_1e21_V_per_m2": -3.81, "asymmetry": 0.11, "isotope": "14N", "quadrupole_coupling_size_MHz": 1.88, "highest_NQR_line_MHz": 1.46}, "H1": {"Vzz_1e21_V_per_m2": 2.89, "asymmetry": 0.1, "isotope": "2H", "quadrupole_coupling_size_MHz": 0.199, "highest_NQR_line_MHz": 0.154}, "H2": {"Vzz_1e21_V_per_m2": 2.73, "asymmetry": 0.07, "isotope": "2H", "quadrupole_coupling_size_MHz": 0.189, "highest_NQR_line_MHz": 0.145}, "H3": {"Vzz_1e21_V_per_m2": 2.82, "asymmetry": 0.1, "isotope": "2H", "quadrupole_coupling_size_MHz": 0.195, "highest_NQR_line_MHz": 0.151}, "H4": {"Vzz_1e21_V_per_m2": 2.9, "asymmetry": 0.09, "isotope": "2H", "quadrupole_coupling_size_MHz": 0.2, "highest_NQR_line_MHz": 0.154}, "H5": {"Vzz_1e21_V_per_m2": 2.82, "asymmetry": 0.08, "isotope": "2H", "quadrupole_coupling_size_MHz": 0.195, "highest_NQR_line_MHz": 0.15}, "H6": {"Vzz_1e21_V_per_m2": 2.62, "asymmetry": 0.1, "isotope": "2H", "quadrupole_coupling_size_MHz": 0.181, "highest_NQR_line_MHz": 0.14}, "H7": {"Vzz_1e21_V_per_m2": 2.59, "asymmetry": 0.09, "isotope": "2H", "quadrupole_coupling_size_MHz": 0.179, "highest_NQR_line_MHz": 0.138}, "H8": {"Vzz_1e21_V_per_m2": 2.69, "asymmetry": 0.12, "isotope": "2H", "quadrupole_coupling_size_MHz": 0.186, "highest_NQR_line_MHz": 0.145}, "Zn": {"Vzz_1e21_V_per_m2": 3.24, "asymmetry": 0.4, "isotope": "67Zn", "quadrupole_coupling_size_MHz": 9.57, "highest_NQR_line_MHz": 2.79}, "C1": {"Vzz_1e21_V_per_m2": -2.02, "asymmetry": 0.25}, "C2": {"Vzz_1e21_V_per_m2": 3.79, "asymmetry": 0.34}, "C3": {"Vzz_1e21_V_per_m2": -2.79, "asymmetry": 0.36}, "C4": {"Vzz_1e21_V_per_m2": -2.54, "asymmetry": 0.49}, "C5": {"Vzz_1e21_V_per_m2": 4.23, "asymmetry": 0.04}, "C6": {"Vzz_1e21_V_per_m2": 3.77, "asymmetry": 0.34}, "O1": {"Vzz_1e21_V_per_m2": -10.8, "asymmetry": 0.87, "isotope": "17O", "quadrupole_coupling_size_MHz": 6.69, "highest_NQR_line_MHz": 1.81}, "O2": {"Vzz_1e21_V_per_m2": -11.6, "asymmetry": 0.87, "isotope": "17O", "quadrupole_coupling_size_MHz": 7.19, "highest_NQR_line_MHz": 1.94}, "Cl1": {"Vzz_1e21_V_per_m2": 11.6, "asymmetry": 0.06, "Vzz_axis": "towards a neighbouring Zn", "isotope": "35Cl", "quadrupole_coupling_size_MHz": 23.0, "highest_NQR_line_MHz": 11.5}, "Cl2": {"Vzz_1e21_V_per_m2": 11.7, "asymmetry": 0.01, "Vzz_axis": "towards a neighbouring Zn", "isotope": "35Cl", "quadrupole_coupling_size_MHz": 23.1, "highest_NQR_line_MHz": 11.5}}}, "ground_state": {"method": "r²SCAN+rVV10", "program": "dft", "energy_above_hull_meV_per_atom": 198, "magnetic_order": "none"}, "notes_on_the_results": {"notes": ["By Löwdin's projections, Cl1's p orbital along the axis of Vzz holds 1.80 electrons, and the two across it 1.96 each on average; Cl2's p orbital along the axis of Vzz holds 1.80 electrons, and the two across it 1.96 each on average. These counts move charge from anions to cations, so they compare only between sites with like neighbours, and to about 0.03 electron. In our tests an imbalance of under 0.2 electron followed the gradient poorly.", "Where the asymmetry is near 1, Vzz's sign and axis say little.", "The remaining notes are on the crystal's structure and ground state.", "Its volume ends 5% smaller than in the measured structure from which it began. The calculation leaves out thermal and zero-point expansion."]}, "run_times": {"this_property": ["r²SCAN+rVV10 single point with electric field gradients (42 atoms, 84 k-points): 29 s on 16 vCPUs (AMD EPYC).", "r²SCAN+rVV10 single point (42 atoms, 84 k-points): 36 s on 16 vCPUs (AMD EPYC).", "Together these used 17 vCPU-minutes."]}}